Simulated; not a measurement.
{"formula": "Ag2PdSnF8", "space_group": "P-1", "property": "dielectric response", "method": {"name": "r²SCAN perturbation theory, at 0 K", "program": "dft", "known_error": "In our tests against measurements, in r²SCAN, electronic permittivities under 5, in transition metals' compounds, were typically 10% off (4 crystals), and static ones under 20 were 4% off (85, mostly measured at room temperature)."}, "notes": ["In our tests on crystals that have gaps under 1.5 eV and no Pb or Bi, the electronic permittivity was up to 40% off.", "The indices and the reflectance, at normal incidence, hold well below the gap and above the vibrations, and the polarisability is by Clausius and Mossotti's relation. A single permittivity is a mean over directions, and the single index and the reflectance follow from the mean electronic permittivity. The principal indices are listed lowest first, and the birefringence is their spread.", "Tensors have x along a and y in the plane of a and b, and a Born tensor is that of the atom at its site's listed position, with a row for each direction of the field. An element's sites are numbered in the structure's order.", "The listed frequencies are harmonic, at Γ and transverse, with each degenerate set given once. Stability away from Γ wasn't calculated.", "The values leave out spin–orbit coupling.", "The remaining notes are on the crystal's structure and ground state.", "r²SCAN puts Cu's and Ag's filled d levels too high, so such a compound's gap is typically 1 to 2 eV too narrow, and can close."], "caution": "Some of these results are doubtful; see the notes after them.", "structure": {"cell": {"a": 4.857, "b": 5.251, "c": 7.202, "alpha": 84.71, "beta": 87.82, "gamma": 85.19}, "sites": [["Ag", "2i", 0.4342, 0.5109, 0.7518], ["Pd", "1a", 0, 0, 0], ["Sn", "1b", 0, 0, 0.5], ["F", "2i", 0.1357, 0.1256, 0.7376], ["F", "2i", 0.1197, 0.2972, 0.3445], ["F", "2i", 0.3076, 0.7352, 1.0121], ["F", "2i", 0.3519, 0.7965, 0.461]], "relaxed_in": "r²SCAN", "starting_structure": "a calculated one from the Alexandria database"}, "values": {"static_permittivity": 6.27, "electronic_permittivity": 3.05, "ionic_permittivity": 3.22, "refractive_index": 1.75, "principal_refractive_indices": [1.597, 1.702, 1.923], "birefringence": 0.326, "reflectance_below_the_gap": 0.074, "electronic_polarisability_Å3_per_formula_unit": 17.6, "static_permittivity_tensor": [[6.9, -0.13, 0.34], [-0.13, 6.22, 0.2], [0.34, 0.2, 5.7]], "electronic_permittivity_tensor": [[3.07, -0.56, 0.03], [-0.56, 3.18, -0.11], [0.03, -0.11, 2.9]], "born_charges_e": [{"site": "Ag", "mean": 1.34, "tensor": [[1.28, -0.1, -0.08], [-0.01, 1.39, 0.07], [-0.04, 0.01, 1.35]]}, {"site": "Pd", "mean": 1.83, "tensor": [[1.9, -1.16, -0.46], [-1.31, 1.85, -0.21], [-0.39, -0.41, 1.73]]}, {"site": "Sn", "mean": 3.91, "tensor": [[3.62, -0.19, 0.15], [-0.38, 3.73, -0.1], [0.37, 0.17, 4.39]]}, {"site": "F1", "mean": -1.07, "tensor": [[-0.67, -0.24, 0.06], [-0.19, -0.71, -0.05], [-0.04, -0.12, -1.81]]}, {"site": "F2", "mean": -1.05, "tensor": [[-1.05, -0.19, 0.07], [-0.16, -1.1, 0.23], [0.08, 0.24, -1.01]]}, {"site": "F3", "mean": -1.02, "tensor": [[-1.19, 0.83, 0.16], [0.84, -1.32, -0.21], [-0.07, 0.01, -0.56]]}, {"site": "F4", "mean": -1.07, "tensor": [[-1.13, 0.39, -0.05], [0.36, -1.05, 0.11], [0.08, -0.02, -1.02]]}], "infrared_active_frequencies_cm-1": [61, 85, 94, 100, 119, 143, 173, 190, 194, 203, 235, 240, 281, 390, 476, 506, 549, 578], "permittivity_that_each_adds": [0.54, 0.41, 0.14, 0.11, 0.36, 0.05, 0.18, 0.14, 0.04, 0.09, 0.15, 0.36, 0.04, 0.09, 0.16, 0.16, 0.11, 0.08], "other_optical_frequencies_cm-1": [50, 56, 61, 98, 130, 144, 161, 185, 251, 264, 315, 440, 468, 507, 560], "highest_polar_longitudinal_frequency_cm-1": 607}, "ground_state": {"method": "r²SCAN", "program": "dft", "energy_above_hull_meV_per_atom": 48, "magnetic_order": "none"}, "notes_on_the_results": {"notes": ["The least direct gap is only 1.34 eV in r²SCAN, whose gaps are usually too narrow, so the electronic permittivity and the figures that grow with it may be too large. In our tests r²SCAN's ε∞ was 7% above measurement in GaAs, but 29% in Cu₂O, whose band edge has d states.", "Of the 3.22 that the ions add to the mean permittivity, 0.54 comes from the vibration at 61 cm⁻¹ (kinetic energy 43% Pd, 30% Ag and 23% F), 0.41 from that at 85 cm⁻¹ (49% Ag, 26% F and 21% Sn) and 0.36 from that at 119 cm⁻¹ (46% Ag, 27% F and 22% Pd). The polar vibrations' mean frequency, weighted by what each adds and taken over inverse squares, is 107 cm⁻¹.", "The lowest optical vibration's kinetic energy is 52% Ag and 48% F, and the highest one's 79% F and 21% Sn.", "The structure's symmetry forbids piezoelectricity."]}, "run_times": {"this_property": ["r²SCAN DFPT Γ-point phonons, permittivity and Born charges with their ground state (12 atoms, 140 k-points, further k-points of its own for the field's response): 51 s on 16 vCPUs (AMD EPYC)."]}}